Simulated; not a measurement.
{"film": "amorphous In–Ga–Zn oxide (In:Ga:Zn = 2:1:1)", "defect": "one H in an oxygen vacancy", "method": "Plane-wave PAW DFT in VASP 6.6.1, with the potentials In_d, Ga_d_GW, Zn, O and H, at 450 eV, in a periodic amorphous cell of about 72 metal atoms, made self-consistent at the one k-point (¼, ¼, ¼). Each run begins with a rough one in PBEsol, which in a charged cell gives a BRMIX warning, as it starts from neutral atoms. Every run is a single point at a structure that r²SCAN relaxed in our DFT code, in a cell that a learned potential had quenched. A defect's structure is a minimum from a search about one site. It needn't be the lowest there, nor its charge the stable one. The cell has one defect for about 100 O, and a uniform background cancels any charge. Its O are matched to the perfect film's by the least movement, which also names any vacant site, and a distance from the defect is from the nearest of that site and its H. r²SCAN and LAK are meta-GGAs, and HSE06 is a screened hybrid. A quadrupole coupling, as NMR sees it, is C_Q = eQV_zz/h, where V_zz is the largest principal value in size of the electric field gradient at the nucleus, with the atoms at rest and no spin. η is that tensor's asymmetry, from 0 to 1, and near 1 the sign of C_Q means little. Q is 2.85783 for ²H, −25.58 for ¹⁷O, 772 for ¹¹⁵In, 107 for ⁷¹Ga and 122 for ⁶⁷Zn, in mb (Pyykkö, Mol. Phys. 116, 1328, 2018), the last good to 8%. The cores are frozen, so their polarisation is left out. The atoms described are any H, any hydroxyl's O, the nearest metal to any H on metal and, where electrons are trapped, the nearby metal or pair of metals whose spheres gain most s electrons in r²SCAN. Beside an H, those must also match the metals that hold the electrons in our DFT code. If that leaves no O or no metal, the most changed one is added, which is that within 4 Å whose 1s level the defect moves most, up or down. In, Ga and Zn count as bonded to O within 2.65, 2.35 and 2.5 Å, and to H within 2.45, 2.2 and 2.25, and H to O within 1.3.", "film's_making": "The film is modelled by 8 cubic, periodic and stoichiometric cells of 171 atoms, with no surface and no hydrogen of their own. A learned potential cooled each from a melt, at 10 K/ps from 1,900 to 700 K, at no pressure. r²SCAN relaxed the cells to zero pressure, though a cube keeps a shear stress of about 1 GPa, and aged them: it put a vacancy (neutral, and +2) or a proton at each O, or a hydride beside each metal atom, relaxed, undid that and relaxed again, and kept any form that was over 0.04 eV lower with no O–O or metal–metal bond. A wider search can still find lower ones. A sputtered or ALD film isn't made so, and its structure may differ.", "known_errors": "Against PySCF's r²SCAN with all electrons in 11 small molecules, the gradients at In, Ga and Zn were on average 10 to 12% too small with the usual potentials, and 2 to 4% with semicore ones, which free the next s and p shells. With either they were about 4% too small at O, and 3% too large at H. In four cells of amorphous InGaZnO₄, semicore potentials raised In's by 10%, Ga's by 9% and Zn's by 4%. No value here is corrected for that. In five defects' cells with the usual potentials, a cutoff of 600 eV or four k-points moved an element's in r²SCAN by under 1% on average. No larger cell was tried, and no second code has repeated a film.", "lab_check": "Against seven measured couplings of Zn, Ga and O in crystalline oxides and hydroxides, r²SCAN's median miss was 20%, which misses our bar of 15%, LAK's 20% and HSE06's 18%. r²SCAN's were 20 to 26% too small at three Ga, 43% at the one Zn, and up to 17% too large at three O. With semicore potentials, which we tried afterwards, its median miss was 18%. We found none at In or H, or in a film.", "series": "Quadrupole couplings: single H atoms in oxygen vacancies in amorphous In–Ga–Zn oxide (In:Ga:Zn = 2:1:1)", "cell": {"name": "cell 2, site 155", "atoms_with_no_defect": "In36 Ga18 Zn18 O99", "side_Å": 13.01, "film's_density_g/cm³": 6.1}, "charge": "+1", "hydrogen_is": "H on metal", "metals_about_the_vacant_site_in_the_perfect_film": "In2GaZn", "atoms_within_4_Å_of_the_defect_or_described_below,_by_their_numbers_in_this_cell,_xyz_in_Å": "the vacant site: 0.11 0.00 -0.24; H 170: 0.00 0.00 0.00; In 34: 0.14 0.54 1.88; In 15: -1.73 0.94 -0.77; Zn 62: -0.75 -2.01 -0.17; Ga 46: 1.50 -0.48 -2.29; O 120: 0.64 -2.03 -1.70; O 125: -1.20 2.11 0.96; O 130: -2.46 -0.96 -0.03; O 103: 2.55 0.70 -1.34; O 147: -1.55 -0.29 -2.46; O 143: 2.06 -0.47 1.84; O 78: -0.45 -1.55 2.33; Zn 70: 2.83 0.84 0.54; O 151: 1.64 2.24 1.39; O 127: 0.68 0.54 -3.58; O 76: 0.01 3.12 -1.69; In 8: 0.39 3.63 0.38; O 123: 3.27 -2.15 -0.45; O 136: -1.42 -3.61 0.69; Ga 41: 1.04 -2.14 3.18", "nuclei": [{"nucleus": "²H of atom 170", "is": "an H on metal", "neighbours_(and_how_many_O_each_metal_has)": "In at 1.97 Å (5 O), In at 2.11 Å (5 O), Zn at 2.16 Å (4 O); nearest O at 2.61 and 2.65 Å", "C_Q_MHz": {"r²SCAN": 0.023, "LAK": 0.024, "HSE06": 0.023}, "η": {"r²SCAN": 0.71, "LAK": 0.71, "HSE06": 0.7}}, {"nucleus": "¹⁷O of atom 120", "is": "the most changed O within 4 Å", "neighbours_(and_how_many_O_each_metal_has)": "Ga at 1.87 Å (4 O), Ga at 1.99 Å (4 O), Zn at 2.06 Å (4 O), Zn at 2.12 Å (4 O)", "from_the_defect_Å": 2.55, "in_the_perfect_film": "Ga at 1.91 Å (4 O), Ga at 1.91 Å (4 O), Zn at 2.03 Å (4 O), Zn at 2.13 Å (5 O)", "moved_from_there_Å": 0.09, "in_the_perfect_film_in_r²SCAN": {"C_Q_MHz": -2.5, "η": 0.93}, "C_Q_MHz": {"r²SCAN": -2.97, "LAK": -2.88, "HSE06": -3.07}, "η": {"r²SCAN": 0.6, "LAK": 0.64, "HSE06": 0.57}}, {"nucleus": "¹¹⁵In of atom 34", "is": "the nearest metal to an H on metal", "neighbours": "O at 2.14, 2.17, 2.22, 2.26 and 2.31 Å; H at 1.97 Å; nearest metal Zn at 3.02 Å", "from_the_defect_Å": 1.97, "in_the_perfect_film": "O at 2.16, 2.16, 2.17, 2.23, 2.24 and 2.29 Å; nearest metal Zn at 2.99 Å", "moved_from_there_Å": 0.07, "in_the_perfect_film_in_r²SCAN": {"C_Q_MHz": 133, "η": 0.68}, "C_Q_MHz": {"r²SCAN": 148, "LAK": 147, "HSE06": 155}, "η": {"r²SCAN": 0.88, "LAK": 0.89, "HSE06": 0.87}}], "other_atoms_within_4_Å": {"columns": "the atom (and its neighbours), its distance from the defect in Å, C_Q in MHz in the perfect film in r²SCAN, the same here in r²SCAN, LAK and HSE06, and η here in r²SCAN", "rows": ["In 15 (5 O and 1 H, was 6 O) 2.11 200 277 275 290 0.09", "Zn 62 (4 O and 1 H, was 5 O) 2.16 26.4 23.8 24.4 24.4 0.44", "Ga 46 (4 O) 2.52 21.1 19.3 19.6 20.2 0.51", "O 125 (In3Ga) 2.61 -1.65 1.10 -1.04 -1.12 0.97", "O 130 (In2Zn2) 2.64 -1.04 -1.33 -1.26 -1.28 0.89", "O 103 (InGaZn) 2.76 4.68 5.84 5.52 6.03 0.63", "O 147 (In2Ga) 2.79 3.57 4.16 3.93 4.33 0.35", "O 143 (In2GaZn) 2.80 -1.94 -2.12 -2.03 -2.26 0.36", "O 78 (In2Ga, was In2GaZn) 2.84 4.81 4.84 4.56 5.07 0.34", "Zn 70 (4 O) 2.95 24.3 22.8 23.3 23.2 0.74", "O 151 (In3Zn) 3.10 2.07 1.98 1.74 2.10 0.93", "O 127 (Ga3) 3.43 4.89 5.07 4.77 5.25 0.64", "O 76 (In3) 3.43 4.04 4.14 3.79 4.45 0.71", "In 8 (6 O) 3.67 -246 -259 -257 -274 0.61", "O 123 (In2Zn) 3.82 5.14 5.03 4.70 5.23 0.55", "O 136 (InGaZn) 3.94 3.66 3.37 3.16 3.46 0.51", "Ga 41 (4 O) 3.97 19.7 20.2 20.2 20.7 0.94"]}, "run_times": ["r²SCAN ground state, with core levels and field gradients, in VASP, 2 runs (171 atoms): 487 to 663 s each on 16 vCPUs (AMD EPYC).", "LAK ground state, with core levels and field gradients, in VASP (171 atoms): 682 s on 16 vCPUs (Intel Xeon).", "HSE06 ground state, with core levels and field gradients, in VASP (171 atoms): 3,532 s on 16 vCPUs (AMD EPYC)."]}